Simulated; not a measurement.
{"formula": "PuTiI4", "space_group": "C2/m", "property": "magnetic ground state among collinear orders", "method": {"name": "r²SCAN+U+rVV10 (U = 1.4 eV on Ti)", "program": "dft", "known_error": "On oxides and halides with a U in our tests, it told rightly whether a magnet has a net moment or is an antiferromagnet in 158 of 184, missed measured ordered moments by 0.3 μB on average, and gave an order to 10 of 11 that really have none."}, "notes": ["The moments are spins alone, and a site's is that within a sphere whose radius is about 0.4 of its atom's shortest bond.", "A label such as I2 counts that element's sites, in the structure's order.", "The values with spin–orbit coupling rest on a further run, with no atom moved and the spins started along c. All the others leave it out. A small change in an actinide's spin doesn't show that the coupling matters little.", "The polarisation is averaged over about 0.1 eV.", "A partly filled 5f shell has several states in r²SCAN, and a calculation can end in one that is up to 0.1 eV per atom above the lowest, with another gap and another ranking of the magnetic orders. In our tests, r²SCAN's volumes for metals with moments on plutonium ran from 6% too small to 10% too large.", "The moments on plutonium are the spins alone, without the orbital moment, which opposes the spin and is usually as large or larger. The real moments on plutonium, and their order, may be quite different, and in many such metals they vanish. With five 5f electrons plutonium's real moment is about 1 μB at most, and with six it is zero, so a larger spin here doesn't mean a larger real moment."], "caution": "Some of these results are doubtful; see the notes after them.", "values": {"magnetic_order": "ferromagnetic", "kind_of_order_is_decided_in_this_method": false, "net_moment_μB_per_formula_unit": 8.0, "magnetisation_T": 0.41, "site_moments_μB": {"Pu": 5.43, "Ti": 1.84, "I2": -0.03}, "spin_polarisation_at_fermi_level_percent": 100, "whole_band_gap_of_the_insulating_spin_eV": 3.71, "with_spin_orbit": {"sizes_of_spin_moments_μB": {"Pu": 5.23, "Ti": 1.88}, "net_spin_moment_μB_per_formula_unit": 7.87}, "without_it_on_the_same_k_points": {"sizes_of_spin_moments_μB": {"Pu": 5.44, "Ti": 1.84}, "net_spin_moment_μB_per_formula_unit": 8.0}, "list_of_orders": [{"order": "spins opposed in none of the Pu–Ti pairs at 4.29 Å, none of the Ti–Ti pairs at 4.35 Å and all of the Pu–Ti pairs at 7.44 Å", "energy_meV_per_magnetic_atom": -2.8}, {"order": "spins opposed in none of the Pu–Ti pairs at 4.29 Å, none of the Ti–Ti pairs at 4.35 Å and half of the Pu–Ti pairs at 7.44 Å", "energy_meV_per_magnetic_atom": -2.7}, {"order": "parallel spins", "energy_meV_per_magnetic_atom": 0}, {"order": "Pu opposed to Ti (spins opposed in all of the Pu–Ti pairs at 4.29 Å, none of the Ti–Ti pairs at 4.35 Å and all of the Pu–Ti pairs at 7.44 Å)", "energy_meV_per_magnetic_atom": 23}]}, "structure": {"cell": {"a": 14.264, "b": 4.353, "c": 7.399, "beta": 99.98}, "sites": [["Pu", "2a", 0, 0, 0], ["Ti", "2d", 0, 0.5, 0.5], ["I", "4i", 0.1229, 0, 0.3983], ["I", "4i", 0.3677, 0, 0.1376]], "relaxed_in": "r²SCAN+U+rVV10 (U = 1.4 eV on Ti)", "starting_structure": "a calculated one from the Alexandria database"}, "ground_state": {"method": "r²SCAN+U+rVV10", "program": "dft", "energy_above_hull_meV_per_atom": 53}, "notes_on_the_results": {"notes": ["By their coarse meshes of k-points, the list's energies can be several meV off.", "The lowest calculated mixture of competing phases rests on the fitted energy of Ti, with which that metal's compounds are usually off by 0.1 eV for each of its atoms, and seldom by over 0.3. Alloys and other metal-rich compounds of Ti are left out in r²SCAN+U+rVV10, and one of them might lower the mixture.", "The magnetic order is undecided, since the lowest states are too close to rank with confidence. One of them has opposed spins and no net moment, and the values are for another.", "This is the lowest state found from 18 collinear starts. The list's distances and energies, per Pu or Ti atom, are from rougher runs with fewer k-points, on the structure relaxed from parallel spins. With the full k-points, and relaxed only where that promised a gain, the best other state lies 0.3 meV per Pu or Ti atom higher. The list leaves out further states, from +6.5 up.", "The electrons with a U may settle in several states, and this is the lowest that a search found in this cell.", "It is a half-metal, with its gap in the minority spin. DFT can miss strong correlation in the 5f bands of plutonium, so the real states at the Fermi level may be quite different.", "The crystal comes out as a metal with its U, which suits insulators: a U favours moments, and an order of charges or orbitals that would open a gap can be missed.", "Spin–orbit coupling takes the ground state's density of states at the Fermi level from 0.41 to 0.69 per eV per atom. So large a change may come from a sharp peak, and is then unreliable."]}}